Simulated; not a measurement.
{"formula": "Ti2CoNiIr2Ga2", "space_group": "P-4m2", "property": "altermagnetism and spin splitting", "method": {"name": "r²SCAN", "program": "dft", "known_error": "Its classing of a given order agreed with a second analysis for all 137 antiferromagnets in our tests, so it is as sure as the calculated order and structure."}, "notes": ["In the calculated order, spins are opposed in all of the Co–Co pairs at 4.25 Å and in none at 6.01 Å. The real crystal's pattern can be another.", "The values leave out spin–orbit coupling.", "The remaining notes are on the crystal's structure and ground state.", "r²SCAN can give a metal moments that are too large, or that the real one lacks, and can choose the wrong order."], "structure": {"cell": {"a": 4.248, "c": 6.004}, "sites": [["Ti", "2g", 0, 0.5, 0.2494], ["Co", "1a", 0, 0, 0], ["Ni", "1c", 0.5, 0.5, 0.5], ["Ir", "1b", 0.5, 0.5, 0], ["Ir", "1d", 0, 0, 0.5], ["Ga", "2g", 0, 0.5, 0.7504]], "relaxed_in": "r²SCAN", "starting_structure": "a calculated one from the Open Quantum Materials Database"}, "values": {"is_altermagnet": false, "largest_spin_moment_within_a_sphere_μB": 1.54}, "ground_state": {"method": "r²SCAN", "program": "dft", "energy_above_hull_meV_per_atom": 0, "magnetic_order": "antiferromagnetic"}, "notes_on_the_results": {"notes": ["It isn't an altermagnet, since a translation takes one spin's atoms to the other's, which makes the two spins' bands the same at every k-point. None of the orders that were searched is one."]}}